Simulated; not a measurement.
{"material": "ZrO2 with Ca on 3.12% of the cation sites and compensating vacancies on 1.56% of the O sites, as a (001) film at -3% biaxial strain", "series": ["Fluorite oxides with 1 Ca on cation sites and 1 anion vacancy, in a cell of 32 formula units, as a (001) film at -3% strain: the host changes", "ZrO2 with 1 X on cation sites and 1 anion vacancy, in a cell of 32 formula units, as a (001) film at -3% strain: the element X changes", "ZrO2 with 1 Ca on cation sites and 1 anion vacancy, in a cell of 32 formula units, as a (001) film: the strain changes"], "method": "Plane-wave PAW DFT in our DFT code, with static nuclei, in a neutral periodic cell of 32 formula units, Zr31CaO63. Structures were searched with the learned potential PET-MAD, which also proposed the steps, and relaxed on r²SCAN+rVV10's forces at the k-point (¼, ¼, ¼). Values in r²SCAN, PBEsol and LDA are each relaxed again in that functional, on its own lattice, and HSE06's are single points on the r²SCAN+rVV10 structures. Energies, gaps and charges are taken on four k-points that include Γ, after a search for lower electronic states, which also tries spin in the main method, and in the others if the gap is narrow. A gap is between the last filled and the first empty level there, a defect's included. The smooth cutoff is centred at 570 eV, or 510 eV in HSE06. The film is a bulk cell with no surfaces, whose plane is held at this strain from the same composition's stress-free polar phase (positive is tensile). It can stretch and shear out of that plane. The polar phase's long axis is a, its polar and spacer layers alternate along b, and its polar axis is c. Space groups are those of the pure oxides. The starting state was tested for a plateau by relaxing its atoms further, towards 0.001 eV/Å, and then its cell if they moved, and any fall of over 0.5 meV per formula unit was kept. The reversed states and any minimum on a route weren't tested so. The cations are in one fixed quasi-random arrangement. Coordinations are Hoppe's effective ones, with their weighted bond lengths. The dopants' and vacancies' sites aren't searched again in the reversed state, so it can differ in energy. Uniform reversal is a climbing elastic band on which the rows of anions along c are held in step, as is the ions' net shift along a and b. The atoms are otherwise free. A barrier is its top over the starting state. That top wasn't tested for a second unstable direction, so a lower way may lie beside it. The polarisation is half the charge that a reversal moves along c, by Berry phases. Those phases, and the images' and the reversed state's energies, are at (¼, ¼, ¼). The steepest slope is the field along c at which the band's own path would run downhill throughout. Nothing is relaxed in a field, so it only estimates the intrinsic coercive field. Real films switch by nuclei and moving walls, at lower fields. The free path holds no atoms, and its barrier depends on the cell's size. It was searched with PET-MAD, on which its way between the saddles rests. The other methods have only the saddle that is highest in the main one.", "known_errors": ["The checks against measurements give mean differences, for r²SCAN+rVV10 unless another method is named. Our marks were set beforehand. A value's is in brackets, and changes between compositions or stresses have to be within 50% of their size, with 80% going the right way.", "The polarisation by the tetragonal route, against spontaneous ones inferred from Y-doped HfO2 films: 12% off on 3 values (mark 20%). This met our marks.", "That polarisation, against √3 times the remanent one of (111) HfO2 films with Ce, Y or Zr: 2.1 times as large on 5 values (mark 20%); the changes are 46% off; 2 of 2 go the right way. This missed our marks. A remanent value counts only the part of a film that is polar and switches.", "The steepest slope of a uniform reversal's energy against its polarisation, on the route where it's least, against the coercive fields along c of (111) HfO2 films with Ce, Y or Zr: 7.7 times as large on 5 values (mark 50%). This missed our marks. Films switch by nuclei and moving walls.", "Barriers have no measured values. Other dopants weren't checked, nor the effects of vacancies or strain.", "VASP's r²SCAN+rVV10 differs by 4% on 22 barriers (of 74 meV per formula unit on average).", "In undoped crystals, on 24 barriers (of 106 meV per formula unit on average), the differences from the RPA are 5% for r²SCAN+rVV10, 7% for r²SCAN, 5% for PBEsol, 9% for LDA and 12% for HSE06.", "The free path is searched twice, the second time harder, and the lower sound one is kept. ", "Our DFT code warns that the Berry phases' mesh is coarse, but 2×2×4 k-points changed 15 polarisations by 0.3% at most.", "Another quasi-random arrangement of the dopants changed 48 uniform barriers by 11% on average, and 37 meV per formula unit at most."], "doubts": ["Some of these results are doubtful; see the notes after them."], "starting_state": {"r²SCAN+rVV10": {"a_b_c_A": [5.115, 4.913, 5.211], "angles_deg": [89.9, 90.1, 90.0], "volume_per_cation_site_A3": 32.74, "by_element": {"Ca": {"coordination": 5.8, "bond_A": 2.27, "bader_charge_e": 1.57}, "Zr": {"coordination": 6.7, "bond_A": 2.12, "bader_charge_e": 2.68}, "O": {"coordination": 3.4, "bond_A": 2.12, "bader_charge_e": -1.34}}, "mean_anion_shifts_from_fluorite_A": {"tetragonal_along_a": 0.331, "polar_along_c": 0.299, "antipolar_along_c": 0.298}, "mean_stress_in_the_plane_GPa": -14.5}, "gap_eV": {"r²SCAN+rVV10": 3.93, "HSE06": 5.07}}, "uniform_reversal": {"by the tetragonal structure": {"motion": "The threefold oxygens go back through their fluorite sites, and the same layers end polar.", "barrier_meV_per_formula_unit": {"r²SCAN+rVV10": 37.8, "r²SCAN": 37.4, "HSE06": 33.8}, "polarisation_uC_per_cm2": {"r²SCAN+rVV10": 57.6, "r²SCAN": 56.6, "PBEsol": 57.9, "LDA": 57.6}, "steepest_slope_as_a_field_there_and_back_MV_per_cm": {"r²SCAN+rVV10": [8.7, 8.1], "r²SCAN": [8.3, 6.7], "PBEsol": [8.4, 7.9], "LDA": [11.3, 10.9]}, "reversed_state's_energy_meV_per_formula_unit": {"r²SCAN+rVV10": 21.0, "r²SCAN": 20.1, "PBEsol": 19.1, "LDA": 19.0}, "r²SCAN+rVV10": {"tetragonal_minimum": "yes", "note": "A structure on the way lies below both polar states, so they're only metastable against it.", "anions'_mean_travel_against_the_cations_A": 0.574, "effective_charge_of_an_anion_over_that_travel_e": -2.08, "images": {"charge_switched_uC_per_cm2": [0.0, 7.5, 16.1, 27.0, 35.0, 45.1, 57.8, 71.1, 82.6, 93.4, 100.7, 108.0, 115.3], "energy_meV_per_formula_unit": [0.0, 6.4, 20.4, 29.2, 24.0, 8.3, -4.0, 8.9, 28.6, 37.6, 34.1, 25.8, 21.0], "largest_force_left_eV_per_A": 0.03}}, "top": {"r²SCAN+rVV10": {"a_b_c_A": [5.115, 4.913, 5.202], "angles_deg": [90.5, 89.9, 90.0], "volume_per_cation_site_A3": 32.68, "by_element": {"Ca": {"coordination": 6.5, "bond_A": 2.266, "bader_charge_e": 1.57}, "Zr": {"coordination": 6.6, "bond_A": 2.119, "bader_charge_e": 2.69}, "O": {"coordination": 3.4, "bond_A": 2.122, "bader_charge_e": -1.35}}, "mean_anion_shifts_from_fluorite_A": {"tetragonal_along_a": 0.271, "polar_along_c": -0.157, "antipolar_along_c": -0.129}, "mean_stress_in_the_plane_GPa": -15.4}, "gap_eV": {"r²SCAN+rVV10": 4.18, "HSE06": 5.3}}}, "with the layers changing roles": {"motion": "The spacer layers turn polar as the polar ones turn into spacers. Halfway is the Pbcn structure, or the tetragonal one where the antipolar shift vanishes.", "barrier_meV_per_formula_unit": {"r²SCAN+rVV10": 49.7, "r²SCAN": 48.7, "PBEsol": 46.0, "HSE06": 45.0}, "polarisation_uC_per_cm2": {"r²SCAN+rVV10": 58.1, "r²SCAN": 56.9, "PBEsol": 58.2, "LDA": 58.4}, "steepest_slope_as_a_field_there_and_back_MV_per_cm": {"r²SCAN+rVV10": [10.6, 7.4], "r²SCAN": [9.1, 7.1], "PBEsol": [10.3, 7.2], "LDA": [13.7, 10.4]}, "reversed_state's_energy_meV_per_formula_unit": {"r²SCAN+rVV10": 26.7, "r²SCAN": 26.1, "PBEsol": 26.0, "LDA": 27.2}, "antipolar_shift_near_halfway_A": {"r²SCAN+rVV10": 0.01, "r²SCAN": 0.01, "PBEsol": 0.01, "LDA": 0.01}, "r²SCAN+rVV10": {"anions'_mean_travel_against_the_cations_A": 0.579, "effective_charge_of_an_anion_over_that_travel_e": -2.08, "images": {"charge_switched_uC_per_cm2": [0.0, 12.0, 23.6, 34.8, 44.8, 52.9, 58.4, 63.9, 72.5, 82.8, 94.2, 104.9, 116.3], "energy_meV_per_formula_unit": [0.0, 13.8, 29.6, 26.8, 13.0, 2.5, 0.2, 2.8, 16.3, 38.2, 49.5, 39.2, 26.7], "largest_force_left_eV_per_A": 0.04}}, "top": {"r²SCAN+rVV10": {"a_b_c_A": [5.115, 4.913, 5.208], "angles_deg": [90.5, 89.9, 90.0], "volume_per_cation_site_A3": 32.72, "by_element": {"Ca": {"coordination": 6.5, "bond_A": 2.285, "bader_charge_e": 1.57}, "Zr": {"coordination": 6.5, "bond_A": 2.116, "bader_charge_e": 2.69}, "O": {"coordination": 3.3, "bond_A": 2.12, "bader_charge_e": -1.35}}, "mean_anion_shifts_from_fluorite_A": {"tetragonal_along_a": 0.277, "polar_along_c": -0.16, "antipolar_along_c": 0.143}, "mean_stress_in_the_plane_GPa": -15.6}, "gap_eV": {"r²SCAN+rVV10": 4.08, "HSE06": 5.2}}}, "across the cation planes": {"motion": "The threefold oxygens go on through a plane of cations, by the Pbcm structure. That moves charge the opposite way to the other two routes.", "barrier_meV_per_formula_unit": {"r²SCAN+rVV10": 101.9, "r²SCAN": 110.0, "PBEsol": 104.4, "LDA": 107.7, "HSE06": 126.7}, "polarisation_uC_per_cm2": {"r²SCAN+rVV10": 63.2, "r²SCAN": 63.7, "PBEsol": 63.6, "LDA": 65.5}, "steepest_slope_as_a_field_there_and_back_MV_per_cm": {"r²SCAN+rVV10": [15.5, 16.5], "r²SCAN": [15.8, 17.1], "PBEsol": [16.0, 17.5], "LDA": [17.2, 18.4]}, "reversed_state's_energy_meV_per_formula_unit": {"r²SCAN+rVV10": -0.1, "r²SCAN": -0.1, "PBEsol": -0.1, "LDA": -0.2}, "r²SCAN+rVV10": {"anions'_mean_travel_against_the_cations_A": 0.684, "effective_charge_of_an_anion_over_that_travel_e": -1.92, "images": {"charge_switched_uC_per_cm2": [0.0, 8.3, 24.9, 43.6, 62.9, 78.7, 88.6, 99.0, 109.2, 118.1, 126.3], "energy_meV_per_formula_unit": [0.0, 7.3, 53.3, 86.3, 70.6, 102.3, 91.6, 61.4, 28.1, 7.1, -0.1], "largest_force_left_eV_per_A": 0.07}}, "top": {"r²SCAN+rVV10": {"a_b_c_A": [5.115, 4.913, 5.199], "angles_deg": [90.0, 89.8, 90.0], "volume_per_cation_site_A3": 32.66, "by_element": {"Ca": {"coordination": 5.7, "bond_A": 2.277, "bader_charge_e": 1.57}, "Zr": {"coordination": 6.1, "bond_A": 2.107, "bader_charge_e": 2.67}, "O": {"coordination": 3.1, "bond_A": 2.1, "bader_charge_e": -1.34}}, "mean_anion_shifts_from_fluorite_A": {"tetragonal_along_a": 0.38, "polar_along_c": 0.721, "antipolar_along_c": 0.711}, "mean_stress_in_the_plane_GPa": -9.8}, "gap_eV": {"r²SCAN+rVV10": 3.6, "HSE06": 4.75}}}}, "easiest_uniform_route": {"r²SCAN+rVV10": "by the tetragonal structure", "r²SCAN": "by the tetragonal structure", "LDA": "by the tetragonal structure", "HSE06": "by the tetragonal structure"}, "lowest_free_path_found": {"search": "PET-MAD relaxed 14 paths, towards 3 reversed states. The one that was kept, by its r²SCAN+rVV10 top, began as the route across the cation planes, taken by single rows of oxygen. It has 5 high summits in PET-MAD, of which r²SCAN+rVV10 refined 1.", "barrier_meV_per_formula_unit": {"r²SCAN+rVV10": 21.3, "r²SCAN": 20.6, "PBEsol": 19.4, "LDA": 24.5, "HSE06": 23.6}, "PET-MAD": {"deepest_well_on_the_way_under_both_polar_states_meV_per_formula_unit": 35}, "r²SCAN+rVV10": {"barrier_eV_per_cell": 0.68, "barrier_over_the_lowest_uniform_one": 0.56, "rows_of_oxygen_at_the_top": {"under a fifth of the way": 4, "on their way": 4, "over four fifths of the way": 0}}, "top": {"r²SCAN+rVV10": {"a_b_c_A": [5.115, 4.913, 5.242], "angles_deg": [87.7, 90.1, 90.0], "volume_per_cation_site_A3": 32.91, "by_element": {"Ca": {"coordination": 5.7, "bond_A": 2.275, "bader_charge_e": 1.57}, "Zr": {"coordination": 6.5, "bond_A": 2.115, "bader_charge_e": 2.67}, "O": {"coordination": 3.3, "bond_A": 2.113, "bader_charge_e": -1.34}}, "mean_anion_shifts_from_fluorite_A": {"tetragonal_along_a": 0.331, "polar_along_c": 0.433, "antipolar_along_c": 0.441}, "mean_stress_in_the_plane_GPa": -13.2}, "gap_eV": {"r²SCAN+rVV10": 4.0, "HSE06": 5.14}}}, "changes": {"from": "ZrO2 with Ca on 3.12% of the cation sites and compensating vacancies on 1.56% of the O sites, as a (001) film at 0% biaxial strain", "the barrier to uniform reversal by the tetragonal structure, in meV per formula unit": {"r²SCAN+rVV10": 5.0, "r²SCAN": 5.4, "HSE06": 2.3, "methods_agree_on_the_sign": "too close to tell"}, "the barrier to uniform reversal with the layers changing roles, in meV per formula unit": {"r²SCAN+rVV10": 7.8, "r²SCAN": 8.5, "PBEsol": 4.3, "LDA": 0.9, "HSE06": 5.2, "methods_agree_on_the_sign": "too close to tell"}, "the barrier to uniform reversal across the cation planes, in meV per formula unit": {"r²SCAN+rVV10": -32.1, "r²SCAN": -36.0, "PBEsol": -33.9, "LDA": -28.3, "HSE06": -39.0, "methods_agree_on_the_sign": "yes"}, "the barrier on the lowest free path found, in meV per formula unit": {"r²SCAN+rVV10": -6.7, "r²SCAN": -7.7, "PBEsol": -8.8, "LDA": 1.3, "HSE06": -4.7, "methods_agree_on_the_sign": "too close to tell", "note": "The two paths lead to different reversed states, by different routes, which the methods can rank differently."}, "the polarisation that reverses by the tetragonal structure, in μC/cm²": {"r²SCAN+rVV10": 9.0, "r²SCAN": 9.8, "PBEsol": 8.5, "LDA": 6.6, "methods_agree_on_the_sign": "yes"}, "the polarisation that reverses across the cation planes, in μC/cm²": {"r²SCAN+rVV10": -2.1, "r²SCAN": -2.8, "PBEsol": -1.6, "LDA": 0.1, "methods_agree_on_the_sign": "too close to tell"}}, "r²SCAN+rVV10_structure_at_the_top_by_the_tetragonal_structure": {"cell_A": [[10.229, 0.0, 0.0], [0.0, 9.826, 0.0], [0.016, -0.089, 10.403]], "fractional_positions": {"Ca": "0.9956 0.0049 0.0283", "Zr": "0.9928 0.0064 0.5307; 0.0099 0.2390 0.2781; 0.0105 0.2435 0.7800; 0.9905 0.5077 0.0297; 0.9936 0.4981 0.5217; 0.0098 0.7489 0.2808; 0.0192 0.7350 0.7650; 0.2543 0.0015 0.2741; 0.2605 0.0112 0.7836; 0.2364 0.2461 0.0299; 0.2399 0.2462 0.5298; 0.2579 0.5073 0.2812; 0.2663 0.5103 0.7845; 0.2331 0.7478 0.0326; 0.2455 0.7499 0.5287; 0.4896 0.0088 0.0305; 0.4873 0.0089 0.5281; 0.5068 0.2445 0.2787; 0.5105 0.2518 0.7803; 0.4877 0.5101 0.0355; 0.4911 0.5080 0.5299; 0.5110 0.7451 0.2841; 0.5188 0.7477 0.7830; 0.7599 0.0067 0.2766; 0.7454 0.0138 0.7661; 0.7409 0.2394 0.0279; 0.7414 0.2511 0.5238; 0.7600 0.5046 0.2789; 0.7639 0.5095 0.7800; 0.7381 0.7430 0.0381; 0.7481 0.7500 0.5294", "O": "0.1423 0.1210 0.1568; 0.1086 0.1120 0.4019; 0.1404 0.1095 0.6489; 0.1179 0.1222 0.8944; 0.0768 0.3558 0.1234; 0.1613 0.3603 0.3789; 0.0803 0.3506 0.6225; 0.1701 0.3613 0.8737; 0.1372 0.6094 0.1497; 0.1107 0.6156 0.4010; 0.1448 0.6124 0.6523; 0.1158 0.6144 0.9004; 0.0998 0.8581 0.1450; 0.1636 0.8596 0.3818; 0.0903 0.8537 0.6205; 0.1432 0.8652 0.8769; 0.3879 0.1412 0.1510; 0.3574 0.1373 0.4007; 0.3887 0.1431 0.6526; 0.3630 0.1447 0.9031; 0.3299 0.4009 0.1221; 0.4140 0.3961 0.3736; 0.3310 0.4012 0.6228; 0.4232 0.4049 0.8732; 0.3849 0.6445 0.1547; 0.3614 0.6378 0.4018; 0.3975 0.6444 0.6532; 0.3651 0.6477 0.9043; 0.3364 0.9002 0.1173; 0.4118 0.8931 0.3772; 0.3375 0.8988 0.6260; 0.4177 0.9002 0.8699; 0.6366 0.1077 0.1477; 0.6080 0.1130 0.3971; 0.6363 0.1229 0.6441; 0.6068 0.1140 0.8971; 0.5796 0.3508 0.1201; 0.6622 0.3576 0.3735; 0.5836 0.3632 0.6262; 0.6757 0.3520 0.8683; 0.6347 0.6099 0.1571; 0.6126 0.6150 0.4055; 0.6470 0.6219 0.6537; 0.6158 0.6118 0.9052; 0.5817 0.8531 0.1253; 0.6634 0.8584 0.3801; 0.5965 0.8712 0.6342; 0.6833 0.8594 0.8798; 0.8779 0.1482 0.1595; 0.8605 0.1323 0.4051; 0.8866 0.1361 0.6492; 0.8594 0.1232 0.8935; 0.8250 0.4048 0.1109; 0.9099 0.3889 0.3724; 0.8324 0.3956 0.6227; 0.9212 0.4028 0.8691; 0.8890 0.6376 0.1543; 0.8595 0.6332 0.4028; 0.8965 0.6295 0.6462; 0.8694 0.6617 0.8978; 0.8365 0.8883 0.1304; 0.9075 0.8867 0.3880; 0.8530 0.8805 0.6542"}}, "notes_on_the_results": {"doubts": ["In PET-MAD the free path passes through a structure 35 meV per formula unit below both polar states. The barrier that is given counts from the start, and the climb out of that structure is larger."]}, "run_times": ["tighter r²SCAN+rVV10 relaxations of the phases in our DFT code, 6 runs (95 atoms): 38 to 146 s each on 8 vCPUs (AMD EPYC, Intel Xeon).", "one route's r²SCAN+rVV10 relaxations and elastic bands in our DFT code, with starts and steps from PET-MAD, 3 runs (95 atoms): 508 to 1,920 s each on 8 vCPUs (AMD EPYC, Intel Xeon).", "a search for paths with PET-MAD, and its r²SCAN+rVV10 saddles in our DFT code, 2 runs (95 atoms): 751 to 1,161 s each on 16 vCPUs (AMD EPYC).", "r²SCAN+rVV10 single points in our DFT code, with a search for lower electronic states and Bader charges (95 atoms): 3,423 s on 8 vCPUs (Intel Xeon).", "the phases, bands and saddle relaxed again in r²SCAN, in our DFT code, with steps from PET-MAD (95 atoms): 3,451 s on 8 vCPUs (Intel Xeon).", "tighter r²SCAN relaxations of the phases in our DFT code (95 atoms): 259 s on 8 vCPUs (Intel Xeon).", "r²SCAN single points in our DFT code, with a search for lower electronic states (95 atoms): 876 s on 8 vCPUs (Intel Xeon).", "the phases, bands and saddle relaxed again in PBEsol, in our DFT code, with steps from PET-MAD (95 atoms): 2,385 s on 8 vCPUs (Intel Xeon).", "tighter PBEsol relaxations of the phases in our DFT code (95 atoms): 205 s on 8 vCPUs (Intel Xeon).", "PBEsol single points in our DFT code, with a search for lower electronic states (95 atoms): 284 s on 8 vCPUs (Intel Xeon).", "the phases, bands and saddle relaxed again in LDA, in our DFT code, with steps from PET-MAD (95 atoms): 1,047 s on 8 vCPUs (AMD EPYC).", "tighter LDA relaxations of the phases in our DFT code (95 atoms): 329 s on 8 vCPUs (Intel Xeon).", "LDA single points in our DFT code, with a search for lower electronic states (95 atoms): 591 s on 8 vCPUs (Intel Xeon).", "HSE06 single points in our DFT code, with a search for lower electronic states (95 atoms): 1,997 s on 16 vCPUs (AMD EPYC).", "r²SCAN+rVV10 single points in our DFT code, with a search for lower electronic states and Berry phases (95 atoms): 667 s on 16 vCPUs (AMD EPYC).", "r²SCAN single points in our DFT code, with a search for lower electronic states and Berry phases (95 atoms): 3,152 s on 8 vCPUs (Intel Xeon).", "PBEsol single points in our DFT code, with a search for lower electronic states and Berry phases (95 atoms): 932 s on 8 vCPUs (Intel Xeon).", "LDA single points in our DFT code, with a search for lower electronic states and Berry phases (95 atoms): 366 s on 8 vCPUs (Intel Xeon)."]}